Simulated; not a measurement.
{"formula": "NiAsSe", "space_group": "P2_13", "property": "electric field gradients and quadrupole couplings", "method": {"name": "r²SCAN", "program": "our DFT code", "known_error": "In our tests on 74 crystals, 83 quadrupole couplings of various elements lay typically 10% from the measured ones, and within 25% four times in five, though small ones can be far off."}, "notes": ["The gradients are for atoms at rest. Vzz is the tensor's principal value of largest size. A coupling is the size of eQVzz/h, for the isotope's tabulated quadrupole moment Q (Stone, IAEA, INDC(NDS)-0833, 2021).", "The gradient at Ni is less sure than the known error says. In our repeats of gradients over 0.3 × 10²¹ V/m² that passed our other checks, our DFT code's and VASP's sizes differed by over a quarter at 17 of 48 sites of Ni and 12 of 44 of Ir, against 4% of all others."], "caution": "Some of these results are doubtful; see the notes after them.", "structure": {"cell": {"a": 5.843}, "sites": [["Ni", "4a", 0.0041, 0.0041, 0.0041], ["As", "4a", 0.6218, 0.6218, 0.6218], ["Se", "4a", 0.3795, 0.3795, 0.3795]], "relaxed_in": "r²SCAN", "starting_structure": "a measured one from the Crystallography Open Database"}, "values": {"sites": {"Ni": {"Vzz_1e21_V_per_m2": -1.67, "asymmetry": 0.0, "isotope": "61Ni", "quadrupole_coupling_size_MHz": 6.55, "highest_NQR_line_MHz": 3.27}, "As": {"Vzz_1e21_V_per_m2": 18.9, "asymmetry": 0.0, "Vzz_axis": "along ⟨111⟩ (towards a neighbouring Se)", "isotope": "75As", "quadrupole_coupling_size_MHz": 142, "highest_NQR_line_MHz": 71.1}, "Se": {"Vzz_1e21_V_per_m2": 11.7, "asymmetry": 0.0}}}, "ground_state": {"method": "r²SCAN", "program": "our DFT code", "energy_above_hull_meV_per_atom": 0, "magnetic_order": "none"}, "notes_on_the_results": {"notes": ["Among the atoms of As, Vzz lies along 4 different directions.", "By Löwdin's projections, As's p orbital along the axis of Vzz holds 0.90 electrons, and the two across it 1.22 each on average. These counts move charge from anions to cations, so they compare only between sites with like neighbours, and to about 0.03 electron. In our tests such counts followed large changes of a gradient, but not always those of about 10%.", "At Ni and Se, a coarser mesh of k-points may change the gradient by up to a quarter, or by 0.04 × 10²¹ V/m² where it is small."]}, "run_times": {"this_property": ["Our DFT code, r²SCAN single point with electric field gradients, 2 runs (12 atoms): 30 s (432 k-points) and 50 s (1,024 k-points) on 4 vCPUs (AMD EPYC).", "Our DFT code, r²SCAN single point (12 atoms, 432 k-points): 37 s on 4 vCPUs (AMD EPYC).", "Together these used 7.8 vCPU-minutes."]}}